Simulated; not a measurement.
{"formula": "Zn3As2", "space_group": "P4_2/nmc", "property": "relaxed structure and ground state", "method": {"name": "MS2", "program": "VASP 6.6.1", "in_general": "The crystal is relaxed with density functional theory in VASP, a plane-wave PAW code, using MS2, a meta-GGA functional, with spin. DFT starts from a learned potential's guess (PET-MAD or PET-OMat) where that lies near the starting structure, and from the starting structure too where the guess goes far. A few collinear magnetic orders are tried wherever a moment survives, and the relaxation keeps the starting symmetry unless such an order lowers it. All this is at 0 K, for perfectly ordered crystals, without zero-point energy, spin–orbit coupling, a Hubbard U or long-range dispersion forces. VASP gives the energies, forces and stresses, and our own optimiser moves the atoms and the cell, with the stress corrected for the finite cutoff. In our tests, runs on one structure settled in states up to 0.17 eV per atom apart, and volumes were up to 8% too small."}, "values": {"volume_Å3_per_atom": 19.73, "density_g_per_cm3": 5.82, "formation_energy_eV_per_atom": -0.084, "band_gap_eV": 0.0, "magnetic_order": "none"}, "structure": {"origin_choice": 2, "cell": {"a": 8.255, "c": 11.579}, "sites": [["Zn", "8g", 0.25, 0.0261, 0.1393], ["Zn", "8g", 0.25, 0.5001, 0.3902], ["Zn", "8g", 0.25, 0.5237, 0.8688], ["As", "4c", 0.75, 0.25, -0.0038], ["As", "4d", 0.25, 0.25, 0.498], ["As", "8f", -0.0033, 1.0033, 0.25]], "relaxed_in": "MS2", "starting_structure": "a calculated one from the Materials Project", "before_relaxation": {"space_group": "P4_2/nmc", "origin_choice": 2, "cell": {"a": 8.327, "c": 11.736}, "sites": [["Zn", "8g", 0.25, 0.0304, 0.1362], ["Zn", "8g", 0.25, 0.5032, 0.3962], ["Zn", "8g", 0.25, 0.528, 0.8601], ["As", "4c", 0.75, 0.25, 0.0033], ["As", "4d", 0.25, 0.25, 0.4963], ["As", "8f", 0.0023, 0.9977, 0.25]]}}, "notes_on_the_results": {"notes": ["Relaxed Zn₃As₂: space group P4_2/nmc, 40 atoms in the primitive cell, 19.73 Å³ per atom, 5.82 g/cm³", "Neighbours: Zn1 has 4 As (2 at 2.46, 1 at 2.47 and 1 at 2.77 Å) and 4 Zn (1 at 2.91, 2 at 3.09 and 1 at 3.16 Å) [ZnAs₄ tetrahedron, uneven bonds, angles 103 to 116°]. Zn2 has 4 As (1 at 2.40, 1 at 2.41 and 2 at 2.65 Å) and 5 Zn (1 at 2.91, 2 at 3.07 and 2 at 3.09 Å) [ZnAs₄ tetrahedron, uneven bonds, angles 104 to 118°]. Zn3 has 4 As (1 at 2.44, 2 at 2.46 and 1 at 2.71 Å) and 3 Zn (2 at 3.07 and 1 at 3.16 Å) [ZnAs₄ tetrahedron, uneven bonds, angles 105 to 114°]. As1 has 6 Zn (2 at 2.40, 2 at 2.44 and 2 at 2.77 Å). As2 has 6 Zn (2 at 2.41, 2 at 2.47 and 2 at 2.71 Å). As3 has 6 Zn (4 at 2.46 and 2 at 2.65 Å).", "Formation energy: −0.084 eV per atom, from hcp Zn (space group P6_3/mmc) and grey As (space group R-3m).", "Magnetism: no moments survive from a start with parallel spins.", "Band gap (MS2): none, or under 0.05 eV, as the valence and conduction bands touch or nearly do. They are at most 0.04 eV apart, and the search goes no further. The density of states at the Fermi level, averaged over about 0.1 eV, is under 0.02 per eV per atom."]}, "run_times": {"this_calculation": ["The learned potential PET-MAD, first guess at the structure, which DFT may not use (40 atoms): 9 s on 4 vCPUs (AMD EPYC).", "VASP, MS2 single point, 3 runs (40 atoms): from 12 min (8 k-points, spin-polarised, light settings) to 24 min (32 k-points) on 16 vCPUs, summing to 60 min.", "The learned potential PET-OMat, finite-difference Hessian to precondition DFT's relaxation (40 atoms): 12 s on 4 vCPUs (AMD EPYC).", "VASP, MS2 relaxation (40 atoms, 36 k-points, 4 steps): 31 min on 32 vCPUs (AMD EPYC).", "VASP, MS2 single point with band energies (40 atoms, 36 k-points, bands at 138 k-points): 2.5 h on 16 vCPUs (AMD EPYC).", "Together these used 73 vCPU-hours."]}}